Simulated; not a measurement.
{"material": "Pnma Ni₂Ge(001) on P6₃/mmc VP(10-10)", "family": "joints between two conductors", "design": {"substrate": "VP", "film": "Ni2Ge", "fit": 1}, "method": "One abrupt interface between two stoichiometric slabs in vacuum, at 0 K, with the film strained to the substrate. Indices are on the axes of each space group's standard setting. Each crystal was relaxed beforehand in r²SCAN+rVV10 in VASP. The learned potential PET-MAD ranked its faces and endings, and with D3 chose the arrangement, and but for magnetic metals and some other magnets set the film's thinning and inner displacements and each slab's far face, which DFT holds as they are. r²SCAN+rVV10 in our DFT code (PAW, 480 eV, dipole correction) relaxed up to 6 Å on each side of the interface, and the same atoms of each slab alone, for up to three pairs of endings. The values are those of the pair with the highest work of separation less the cost of its two cuts, which is the potential's less what the bare slabs gain in DFT.", "check_against_measurements": {"summary": "The works were compared with published values for 30 pairs. The 6 pairs of solid elements, whose values rest on estimated surface energies, were 0.27 J/m² off (root mean square), but the 24 of a metal on a carbide, nitride or boride, mostly measured as liquid drops and then raised by 28% (the median by which the solid metals' calculated surface energies exceed their liquids' measured surface tensions), were 1.3 J/m² too high on average, and their differences hardly beat predicting none (1.15 against 1.26 J/m²). The work functions of 41 faces, nearly all of elements, were 0.31 eV off, and 0.11 eV too low on average. Works between other compounds, and the distance, are unchecked. About a fifth of the library was added after this comparison: most of its magnets, ordered alloys and semimetals, every crystal of over 24 atoms, and those with Pr, Nd or a noble gas.", "properties": {"work of separation": {"bar": "missed, with an error in a change of 1.18 J/m², against a bar of 0.45 and 1.44 for predicting no change", "least_change_taken_as_resolved": "1.45 J/m²"}, "contact potential": {"bar": "missed, with an error in a change of 0.41 eV, against a bar of 0.30 and 0.82 for predicting no change", "least_change_taken_as_resolved": "0.45 eV"}}}, "warnings": ["Nothing tests how far the two crystals would react in time, or whether this interface could be grown. Other faces, endings or oxygen contents can give very different values."], "caution": "Some of these results are doubtful; see the notes after them.", "substrate": {"formula": "VP", "space_group": "P6_3/mmc", "lattice_lengths_A": [3.137, 3.137, 6.195], "face": "(10-10)", "cells_in_the_ending": 1, "outer_planes_before_relaxing": "P, V₂ at 0.9 Å, P at 1.8 Å, P at 2.7 Å", "on_the_relaxed_bare_face": "each element's outermost atom lies at a depth of 0.0 Å for P and 1.0 Å for V", "bare_work_function_eV": 4.91}, "film": {"formula": "Ni2Ge", "space_group": "Pnma", "lattice_lengths_A": [5.055, 3.787, 7.165], "face": "(001)", "cells_in_the_ending": 1, "outer_planes_before_relaxing": "Ni, Ni at 0.6 Å, Ge at 1.3 Å, Ni at 1.7 Å", "on_the_relaxed_bare_face": "each element's outermost atom lies at a depth of 0.0 Å for Ni and 0.6 Å for Ge", "note": "The lattice lengths are the unstrained crystal's, and the bare levels the strained film's.", "bare_work_function_eV": 4.75}, "fit": "3 cells of Ni₂Ge(001) on 3 of VP(10-10), with [1-10] along [0001], in 58.3 Å² and 132 atoms; the film is strained by +4.6% and −3.0% in the plane and −0.4% along its normal", "values": {"work_of_separation_J_per_m2": 3.54, "shortest_distance_across_A": 2.1, "contact_potential_eV": -0.16}, "standard_errors": {}, "definitions": {"work_of_separation_J_per_m2": "The energy to part the interface into two relaxed slabs, with the film still strained.", "shortest_distance_across_A": "The shortest distance between an atom of the substrate and one of the film.", "contact_potential_eV": "The film's work function less the substrate's, on the bare faces that join."}, "search": ["the learned potential PET-MAD, with D3's dispersion, relaxed 30 placings of 3 pairs of endings, and has a work of separation of 3.75 J/m² for this one", "VP ends, before relaxing and in one cell of its face, in P, V₂ at 0.9 Å, P at 1.8 Å, P at 2.7 Å", "Ni₂Ge ends, before relaxing and in one cell of its face, in Ni, Ni at 0.6 Å, Ge at 1.3 Å, Ni at 1.7 Å"], "other_endings": ["in the same DFT with Ni₂Ge ending in Ni, Ge at 0.4 Å, Ni at 1.1 Å, Ni at 1.7 Å, which ranks 0.71 J/m² behind: contact potential −0.33 eV and work of separation 2.76 J/m², with a bare work function of 4.58 eV for Ni₂Ge and Ni–P nearest across (its joined cell's furthest atom, of Ni, moved 1.56 Å; less sure, for a rearranged joined cell)", "in the same DFT with Ni₂Ge ending in Ge, Ni at 0.4 Å, Ni at 1.2 Å, Ge at 1.6 Å, which ranks 1.06 J/m² behind: contact potential −0.11 eV and work of separation 2.48 J/m², with a bare work function of 4.80 eV for Ni₂Ge and Ni–P nearest across (its joined cell's furthest atom, of Ni, moved 1.44 Å; less sure, for a rearranged joined cell)"], "bonding": "shortest distance across 2.10 Å (Ni–P, the film's atom first); contacts within 1.17 times their covalent radii and 0.7 Å of both atoms' shortest: Ni–P 22.3 per nm² at 2.10–2.63 Å, Ni–V 27.4 per nm² at 2.42–2.96 Å, Ge–V 5.1 per nm² at 2.96–3.06 Å", "structure": {"cell_A": [[0.0, 6.195, 0.0], [-9.412, 0.0, 0.0], [0.0, 0.0, 40.32]], "symbols": "P V V P P V V P P V V P P V V P P V V P P V V P P V V P P V V P P V V P P V V P P V V P P V V P P V V P P V V P P V V P Ge Ni Ni Ge Ni Ni Ge Ni Ni Ge Ni Ni Ge Ni Ni Ge Ni Ni Ge Ni Ni Ge Ni Ni Ge Ni Ni Ge Ni Ni Ge Ni Ni Ge Ni Ni Ge Ni Ni Ge Ni Ni Ge Ni Ni Ge Ni Ni Ge Ni Ni Ge Ni Ni Ge Ni Ni Ge Ni Ni Ge Ni Ni Ge Ni Ni Ge Ni Ni Ge Ni Ni", "substrate_atoms": 60, "positions_from_the_learned_potential_A": [[-4.71, 1.55, 6.69], [-6.28, 0.1, 7.76], [-6.28, 2.99, 7.76], [-4.71, 4.65, 8.44], [-6.27, 1.55, 9.52], [-4.71, 6.17, 10.35], [-4.71, 3.12, 10.35], [-3.14, 4.65, 11.26], [-4.71, 1.55, 12.15], [-6.27, 0.0, 13.06], [-6.27, 3.1, 13.06], [-4.71, 4.65, 13.96], [-6.26, 1.55, 14.87], [-4.72, 6.2, 15.77], [-4.72, 3.09, 15.8], [-3.14, 4.69, 16.6], [-4.7, 1.49, 17.64], [-6.25, 6.17, 18.69], [-6.27, 3.05, 18.38], [-4.65, 4.27, 19.57], [-1.57, 1.55, 6.69], [-3.14, 0.1, 7.76], [-3.14, 2.99, 7.76], [-1.57, 4.65, 8.44], [-3.14, 1.55, 9.52], [-1.57, 6.17, 10.35], [-1.57, 3.12, 10.35], [-0.0, 4.65, 11.26], [-1.57, 1.55, 12.15], [-3.14, 0.0, 13.06], [-3.14, 3.1, 13.06], [-1.57, 4.65, 13.96], [-3.17, 1.55, 14.86], [-1.57, 0.02, 15.7], [-1.58, 3.09, 15.72], [-9.4, 4.66, 16.54], [-1.61, 1.53, 17.52], [-3.16, 6.11, 18.5], [-3.1, 3.14, 18.26], [-1.48, 4.63, 19.06], [-7.85, 1.55, 6.69], [-0.0, 0.1, 7.76], [-0.0, 2.99, 7.76], [-7.84, 4.65, 8.44], [-9.41, 1.55, 9.52], [-7.85, 6.17, 10.35], [-7.84, 3.12, 10.35], [-6.28, 4.65, 11.26], [-7.84, 1.55, 12.15], [-9.41, 0.0, 13.06], [-9.41, 3.1, 13.06], [-7.84, 4.65, 13.96], [-9.39, 1.56, 14.86], [-7.82, 0.01, 15.74], [-7.81, 3.1, 15.77], [-6.27, 4.69, 16.76], [-7.78, 1.51, 17.6], [-0.01, 0.05, 18.24], [-9.38, 3.13, 18.25], [-8.07, 4.81, 19.46], [-7.89, 5.39, 33.63], [-6.41, 1.18, 33.19], [-5.87, 5.03, 32.45], [-4.42, 0.75, 32.14], [-8.44, 4.84, 31.3], [-6.89, 0.7, 30.76], [-6.09, 4.78, 30.11], [-4.44, 0.87, 29.76], [-8.0, 5.31, 28.84], [-6.33, 1.41, 28.5], [-5.54, 5.49, 27.82], [-3.97, 1.36, 27.2], [-7.9, 5.54, 26.53], [-6.43, 1.19, 26.17], [-6.0, 5.03, 25.29], [-4.51, 0.68, 24.97], [-8.42, 4.85, 24.16], [-6.8, 0.73, 23.67], [-6.19, 4.73, 22.96], [-4.29, 1.14, 22.75], [-7.57, 5.87, 21.45], [-6.19, 1.52, 21.23], [-4.88, 5.71, 21.1], [-4.21, 1.72, 19.98], [-1.62, 1.26, 33.63], [-0.14, 3.24, 33.19], [-9.0, 0.9, 32.45], [-7.56, 2.82, 32.14], [-2.16, 0.71, 31.3], [-0.61, 2.76, 30.76], [-9.23, 0.65, 30.11], [-7.57, 2.93, 29.76], [-1.73, 1.18, 28.84], [-0.06, 3.48, 28.5], [-8.68, 1.36, 27.82], [-7.11, 3.42, 27.2], [-1.63, 1.41, 26.53], [-0.16, 3.25, 26.17], [-9.16, 0.83, 25.26], [-7.68, 2.7, 24.91], [-2.14, 0.75, 24.13], [-0.52, 2.7, 23.73], [-9.21, 0.6, 22.86], [-7.71, 2.85, 22.55], [-1.55, 1.74, 19.79], [-0.32, 3.18, 21.31], [-8.25, 1.72, 20.01], [-6.61, 3.81, 20.61], [-4.75, 3.32, 33.63], [-3.27, 5.31, 33.19], [-2.73, 2.96, 32.45], [-1.29, 4.88, 32.14], [-5.3, 2.78, 31.3], [-3.75, 4.83, 30.76], [-2.95, 2.71, 30.11], [-1.3, 5.0, 29.76], [-4.87, 3.24, 28.84], [-3.2, 5.54, 28.5], [-2.4, 3.42, 27.82], [-0.84, 5.49, 27.2], [-4.76, 3.48, 26.53], [-3.3, 5.32, 26.17], [-2.85, 2.95, 25.27], [-1.36, 4.82, 24.97], [-5.36, 2.82, 24.28], [-3.83, 4.95, 23.66], [-2.73, 2.88, 22.94], [-1.33, 4.91, 22.69], [-4.69, 3.34, 21.86], [-2.64, 0.27, 21.37], [-2.68, 4.04, 20.73], [-0.43, 5.8, 20.65]], "relaxed_positions_A": [[-4.71, 1.55, 6.69], [-6.28, 0.1, 7.76], [-6.28, 2.99, 7.76], [-4.71, 4.65, 8.44], [-6.27, 1.55, 9.52], [-4.71, 6.17, 10.35], [-4.71, 3.12, 10.35], [-3.14, 4.65, 11.26], [-4.71, 1.55, 12.15], [-6.27, 0.0, 13.06], [-6.27, 3.1, 13.06], [-4.71, 4.65, 13.96], [-6.27, 1.55, 14.87], [-4.72, 6.2, 15.81], [-4.73, 3.09, 15.81], [-3.16, 4.67, 16.61], [-4.71, 1.51, 17.65], [-6.26, 6.2, 18.74], [-6.28, 3.03, 18.43], [-4.66, 4.27, 19.63], [-1.57, 1.55, 6.69], [-3.14, 0.1, 7.76], [-3.14, 2.99, 7.76], [-1.57, 4.65, 8.44], [-3.14, 1.55, 9.52], [-1.57, 6.17, 10.35], [-1.57, 3.12, 10.35], [-0.0, 4.65, 11.26], [-1.57, 1.55, 12.15], [-3.14, 0.0, 13.06], [-3.14, 3.1, 13.06], [-1.57, 4.65, 13.96], [-3.17, 1.55, 14.86], [-1.58, 0.02, 15.72], [-1.58, 3.09, 15.73], [-9.41, 4.67, 16.56], [-1.62, 1.55, 17.52], [-3.16, 6.14, 18.51], [-3.1, 3.13, 18.31], [-1.53, 4.66, 19.09], [-7.85, 1.55, 6.69], [-0.0, 0.1, 7.76], [-0.0, 2.99, 7.76], [-7.84, 4.65, 8.44], [-9.41, 1.55, 9.52], [-7.85, 6.17, 10.35], [-7.84, 3.12, 10.35], [-6.28, 4.65, 11.26], [-7.84, 1.55, 12.15], [-9.41, 0.0, 13.06], [-9.41, 3.1, 13.06], [-7.84, 4.65, 13.96], [-9.4, 1.56, 14.85], [-7.82, 0.01, 15.76], [-7.81, 3.1, 15.8], [-6.28, 4.68, 16.78], [-7.82, 1.53, 17.61], [-0.03, 0.05, 18.29], [-9.42, 3.15, 18.32], [-8.04, 4.83, 19.48], [-7.84, 5.39, 33.69], [-6.36, 1.18, 33.25], [-5.82, 5.03, 32.51], [-4.37, 0.75, 32.2], [-8.39, 4.85, 31.36], [-6.84, 0.7, 30.82], [-6.04, 4.78, 30.17], [-4.39, 0.87, 29.82], [-7.95, 5.31, 28.9], [-6.28, 1.42, 28.56], [-5.49, 5.49, 27.88], [-3.92, 1.36, 27.26], [-7.85, 5.55, 26.59], [-6.39, 1.19, 26.23], [-5.96, 5.02, 25.33], [-4.48, 0.67, 25.02], [-8.39, 4.82, 24.29], [-6.77, 0.7, 23.71], [-6.22, 4.69, 23.0], [-4.3, 1.14, 22.8], [-7.56, 5.94, 21.45], [-6.17, 1.56, 21.26], [-4.91, 5.73, 21.13], [-4.2, 1.71, 20.0], [-1.57, 1.26, 33.69], [-0.09, 3.25, 33.25], [-8.95, 0.9, 32.51], [-7.51, 2.82, 32.2], [-2.11, 0.72, 31.36], [-0.57, 2.77, 30.82], [-9.18, 0.65, 30.17], [-7.52, 2.94, 29.82], [-1.68, 1.18, 28.9], [-0.01, 3.48, 28.56], [-8.63, 1.36, 27.88], [-7.06, 3.43, 27.26], [-1.58, 1.42, 26.59], [-0.11, 3.25, 26.23], [-9.13, 0.81, 25.31], [-7.65, 2.66, 24.96], [-2.13, 0.74, 24.23], [-0.53, 2.69, 23.78], [-9.19, 0.57, 22.92], [-7.74, 2.75, 22.59], [-1.56, 1.71, 19.84], [-0.32, 3.16, 21.36], [-8.26, 1.71, 20.01], [-6.65, 3.83, 20.69], [-4.7, 3.32, 33.69], [-3.23, 5.31, 33.25], [-2.68, 2.96, 32.51], [-1.24, 4.88, 32.2], [-5.25, 2.78, 31.36], [-3.7, 4.83, 30.82], [-2.9, 2.72, 30.17], [-1.25, 5.0, 29.82], [-4.82, 3.24, 28.9], [-3.15, 5.55, 28.56], [-2.35, 3.43, 27.88], [-0.79, 5.49, 27.26], [-4.72, 3.48, 26.59], [-3.25, 5.32, 26.23], [-2.81, 2.94, 25.34], [-1.33, 4.81, 25.02], [-5.33, 2.81, 24.36], [-3.81, 4.95, 23.67], [-2.75, 2.87, 23.0], [-1.31, 4.9, 22.74], [-4.68, 3.35, 21.88], [-2.64, 0.25, 21.45], [-2.65, 4.04, 20.79], [-0.42, 5.75, 20.68]], "largest_force_eV_per_A": 0.021}, "notes_on_the_results": {"warnings": ["The joined cell has rearranged, moving an atom of Ni in Ni₂Ge by 2.0 Å, and another search could end elsewhere."]}, "run_times": ["structure search with the learned potential PET-MAD and D3 (132 atoms): 215 s on 16 vCPUs (Intel Xeon).", "r²SCAN+rVV10 relaxation of a slab in our DFT code, 7 runs (60 to 132 atoms): 78 to 485 s each on 16 vCPUs (AMD EPYC, Intel Xeon).", "r²SCAN+rVV10 single point of a slab in our DFT code, 7 runs (60 to 132 atoms): 77 to 542 s each on 16 vCPUs (AMD EPYC, Intel Xeon)."]}